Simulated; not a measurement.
{"formula": "BaSr2S3", "space_group": "P-3m1", "property": "band gap", "method": {"name": "HSE06, without phonons or spin–orbit coupling, but for the values that name the coupling", "program": "dft", "known_error": "In our tests on 150 semiconductors to which it gave 1 to 4 eV, HSE06 missed the measured gap by 0.3 eV on average, and was up to about 1 eV too narrow in ionic ones."}, "structure": {"cell": {"a": 4.338, "c": 10.658}, "sites": [["Ba", "1a", 0, 0, 0], ["Sr", "2d", "1/3", "2/3", 0.3396], ["S", "1b", 0, 0, 0.5], ["S", "2d", "1/3", "2/3", 0.8206]], "relaxed_in": "r²SCAN+rVV10", "starting_structure": "a calculated one from the Open Quantum Materials Database"}, "values": {"band_gap_eV": 3.23, "gap_type": "indirect", "valence_top_at": "Γ", "conduction_bottom_at": "M", "least_direct_gap_eV": 3.62, "least_direct_gap_at": "M", "band_gap_with_spin_orbit_eV": 3.2}, "ground_state": {"method": "r²SCAN+rVV10", "program": "dft", "energy_above_hull_meV_per_atom": 12, "band_gap_eV": 2.63, "magnetic_order": "none"}, "notes_on_the_results": {"notes": ["The gap with spin–orbit coupling is HSE06's, less the 0.03 eV that the coupling takes from the gap in r²SCAN on this structure."]}, "run_times": {"this_property": ["HSE06 single point with band energies (6 atoms, 81 k-points, bands at 3 k-points): 12 s on 16 vCPUs (AMD EPYC).", "r²SCAN single point, 2 runs (6 atoms): 5 s (81 k-points) and 8 s (243 k-points) on 4 vCPUs (AMD EPYC).", "r²SCAN single point with band energies, 2 runs (6 atoms, 81 k-points): 6 s (bands at 11 k-points) and 11 s (bands at 58 k-points) on 4 vCPUs (AMD EPYC).", "r²SCAN+SOC single point with band energies (6 atoms, 81 k-points, with a search for the band edges over many further k-points): 7 s on 16 vCPUs (AMD EPYC).", "Together these used 7.1 vCPU-minutes.", "Of these, the runs added for a study of the band edges with spin–orbit coupling (methods run: r²SCAN, r²SCAN+SOC) used 3.9 vCPU-minutes.", "A calculation may also rest on runs that weren't added for it."]}}